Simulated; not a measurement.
{"formula": "Mg2Pt9Cu", "space_group": "P4/mmm", "property": "orbital make-up of the electronic states", "method": {"name": "r²SCAN, with Löwdin's projections of the states", "program": "our DFT code", "known_error": "In our tests on 61 crystals, our DFT code and VASP agreed within 0.05 eV on a centre and 1 point on a share nine times in ten, but another choice of orbitals often changes a share by 10 to 60% of itself, and typically moves a centre by 0.1 eV, or by 0.3 for an early metal's d and 0.7 for a metal's p."}, "notes": ["Our DFT code projects the states on free atoms' orbitals, made orthogonal by Löwdin's method, and our own script averages over energy, so counts and shares are approximate.", "A shell's centre is the mean energy of the middle 80% of its filled states, over all its element's atoms, and its marks are the means around their 10% and 90% points. Its count includes its share of the bonds, so a formally empty shell has one too.", "Energies are from the Fermi level, and states are counted down to −12 eV. A shell may have gaps between its marks, so its centre is a mean and needn't be a level. Weight in a distant band can pull a mark far out, and the centre too.", "Densities of states are of both spins, and are converged to about 5%, except beside narrow peaks and in dips. Those at the Fermi level are averaged over about 0.1 eV, so beside a steep edge they take in its tail.", "The rest of the states lies in shells that aren't named, such as most elements' outer s, or in no orbital, as between the atoms. Most metals' empty p shells aren't projected on, so their neighbours' counts and shares take in part of that weight.", "These states are calculated without spin–orbit coupling, which would split Pt 5d."], "values": {"filled_shells": {"Pt 5d": {"electrons_per_atom": 9.0, "centre_eV": -3.41, "lower_mark_eV": -5.8, "upper_mark_eV": -1.0}, "Cu 3d": {"electrons_per_atom": 9.7, "centre_eV": -2.42, "lower_mark_eV": -4.3, "upper_mark_eV": -1.1}}, "states_at_the_fermi_level_per_eV_per_atom": 0.85, "mean_states_per_eV_per_atom_in_ranges_from_the_fermi_level": {"−1.5 to 0 eV": 1.0, "−0.3 to 0 eV": 0.66, "0 to 0.3 eV": 0.92, "0 to 1.5 eV": 0.4}, "shares_at_the_fermi_level_percent": {"Pt 5d": 77, "Cu 3d": 3, "the rest": 20}, "states_at_the_fermi_level_per_eV_per_atom_of_its_element": {"Pt 5d": 0.88, "Cu 3d": 0.28}}, "structure": {"cell": {"a": 3.907, "c": 11.729}, "sites": [["Mg", "2g", 0, 0, 0.3312], ["Pt", "1c", 0.5, 0.5, 0], ["Pt", "2e", 0, 0.5, 0.5], ["Pt", "2h", 0.5, 0.5, 0.3318], ["Pt", "4i", 0, 0.5, 0.1628], ["Cu", "1a", 0, 0, 0]], "relaxed_in": "r²SCAN", "starting_structure": "a calculated one from the Alexandria database"}, "ground_state": {"method": "r²SCAN", "program": "our DFT code", "energy_above_hull_meV_per_atom": 0, "magnetic_order": "none"}, "notes_on_the_results": {"notes": ["Within 1.5 eV of the Fermi level the density of states, per eV and atom and averaged over about 0.1 eV, is highest (1.56) at −1.25 eV. Within 1.5 eV of the Fermi level it is lowest (0.11) at the upper end of that range."]}, "run_times": {"this_property": ["Our DFT code, r²SCAN single point with density of states (12 atoms, 243 k-points, 1,734-point k-mesh for the density of states): 23 s on 16 vCPUs (AMD EPYC)."]}}